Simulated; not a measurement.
{"formula": "VW3Mo2", "space_group": "Cmmm", "property": "plasma frequency and Fermi velocity", "method": {"name": "r²SCAN", "program": "The DFT code and BoltzTraP2 26.3.1", "known_error": "In our tests on 28 metals, its plasma frequencies missed the measured ones by 13% in the median and were mostly too high, most of all in the magnets Fe and FeSn, at 1.7 and 2.6 times the measured."}, "notes": ["BoltzTraP2 interpolated the bands from 9864 irreducible k-points. The sums over the Fermi surface are at 300 K, without spin–orbit coupling. The plasma frequency is Drude's, unscreened. All electrons are taken to have one mean free path λ, which isn't calculated. Correlations that make electrons heavier are left out."], "values": {"plasma_frequency_eV": 6.5, "rms_fermi_velocity_1e5_m_per_s": 7.52, "resistivity_times_mean_free_path_1e-16_ohm_m2": 9.33, "lowest_plasma_frequency_eV": 6.4, "highest_plasma_frequency_eV": 6.59, "resistivity_times_mean_free_path_along_best_axis_1e-16_ohm_m2": 8.96, "resistivity_times_mean_free_path_along_worst_axis_1e-16_ohm_m2": 9.62}, "structure": {"cell": {"a": 4.442, "b": 9.402, "c": 8.84}, "sites": [["V", "4i", 0, 0.1659, 0], ["W", "4k", 0, 0, 0.2473], ["W", "8n", 0, 0.3325, 0.2459], ["Mo", "2b", 0.5, 0, 0], ["Mo", "2c", 0.5, 0, 0.5], ["Mo", "4j", 0, 0.1665, 0.5]], "relaxed_in": "r²SCAN", "starting_structure": "a calculated one from the Alexandria database"}, "ground_state": {"method": "r²SCAN", "program": "dft", "energy_above_hull_meV_per_atom": 19, "magnetic_order": "none"}, "notes_on_the_results": {"notes": ["The plasma frequency is 6.59 eV along c, 6.52 along b and 6.40 along a, with a root mean square of 6.50. On their own k-mesh, these sums have 0.44 states per eV and atom at the Fermi level.", "The resistivity times λ is 8.96 × 10⁻¹⁶ Ω m² along b, 9.45 along a and 9.62 along c, with a harmonic mean of 9.33."]}, "run_times": {"this_property": ["r²SCAN single point with band energies, 23 runs (12 atoms, 320 k-points): from 12 s (bands at 88 k-points) to 52 s (bands at 912 k-points) on 16 vCPUs (AMD EPYC), summing to 12 min.", "BoltzTraP2, band interpolation and Boltzmann transport, 4 runs (12 atoms): from 11 s (8 bands, 88 irreducible k-points) to 25 s (9 bands, 1,328 irreducible k-points) on 4 vCPUs (AMD EPYC), summing to 63 s.", "BoltzTraP2, band interpolation and Boltzmann transport, 2 runs (12 atoms): 91 s (8 bands, 3,645 irreducible k-points) and 8.4 min (9 bands, 9,864 irreducible k-points) on 32 vCPUs (AMD EPYC).", "Together these used 8.6 vCPU-hours."]}}